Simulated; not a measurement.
{"formula": "InV4Se8", "space_group": "F-43m", "property": "magnetocrystalline anisotropy and orbital moments", "method": {"name": "r²SCAN with spin–orbit coupling, in the projected form, by second variation, without the spins' canting", "program": "dft", "known_error": "Our tests hardly cover such a crystal, and so don't give its error. r²SCAN has no unique form for spins that can tilt. On 60 random magnets with small cells, in the DFT code but with older PAW data and coarser k-meshes, the spin–orbit part in its multicollinear form, which we trust less, differed from the projected form's by a median of 21%, and had the other sign for 6."}, "notes": ["The anisotropy is for 0 K, and includes the dipolar energy. We haven't tested the orbital moments against measurements.", "An element's sites are numbered as they come in the structure.", "The remaining notes are on the crystal's structure and ground state.", "r²SCAN can choose the wrong magnetic order, or give one to a crystal that really has none."], "caution": "Some of these results are doubtful; see the notes after them.", "structure": {"cell": {"a": 10.506}, "sites": [["In", "4a", 0, 0, 0], ["V", "16e", 0.3907, 0.3907, 0.3907], ["Se", "16e", 0.1406, 0.1406, 0.1406], ["Se", "16e", 0.6249, 0.6249, 0.6249]], "relaxed_in": "r²SCAN", "starting_structure": "a calculated one, made by putting other elements into a structure from the Materials Project or the Crystallography Open Database and relaxing it with the learned potential PET-OMat"}, "values": {"anisotropy_constant_MJ_per_m3": -0.52, "anisotropy_energy_meV_per_magnetic_atom": -0.23, "easy_plane_at_right_angles_to": "[1 −1 1]", "direction_is_clear_of_the_known_error": null, "field_that_turns_it_out_of_the_plane_T": 4.6, "spin_magnetisation_T": 0.28, "orbital_moments_μB": {"spins along [1 −1 1]": {"V": -0.016, "Se1": 0.004, "Se2": 0.008}, "spins along [110]": {"V": -0.02, "Se1": 0.004, "Se2": 0.01}}}, "ground_state": {"method": "r²SCAN", "program": "dft", "energy_above_hull_meV_per_atom": 0, "magnetic_order": "ferromagnetic"}, "notes_on_the_results": {"notes": ["These values may be far off, even in sign, since it is an insulator whose V has 1 of one spin's d orbitals, and none of the other's, over 80% full.", "Spin–orbit coupling is added to the collinear state by second variation. In r²SCAN the spin moments within atomic spheres are V 1.74 and 1.66; Se1 −0.09; Se2 −0.13 and −0.17 μB. Without spin–orbit coupling, and on a rough k-mesh, the gap is about 0.2 eV.", "The spins come out lying in the plane at right angles to [1 −1 1]. Along [1 −1 1] they cost 0.234 meV per magnetic atom more, so K = −0.52 MJ/m³, to within about 0.01 from the k-points and their smearing. In our tests on insulators semilocal functionals have missed by as much as this K, so which direction is easiest is in some doubt. The order has less symmetry than the crystal, and these directions are for one of its domains.", "In meV per magnetic atom, the energy along [110] less that along [1 −1 1] is made of −0.233 from spin–orbit coupling in second variation and −0.001 from the dipolar fields between the atoms (without a sample's shape). Half the change in each element's spin–orbit energy is In −0.014, V −0.078, Se −0.133. That splits what two elements cause together equally between them, and would add up to the first part if second order were exact.", "Orbital moments are means over a site's atoms, projected on orthogonalised (Löwdin) atomic orbitals, in second variation, and positive where parallel to the atom's spin.", "As a magnet it has no easy axis, and so no magnetic hardness.", "The dipolar part is summed over the spin density of the run without spin–orbit coupling. It leaves out each atom's field on itself, taking an atom to be all the points that lie nearest to it.", "In its projected form, r²SCAN sees the spin density only along the direction that is being tested, so a tilt of the spins away from that direction has no exchange field. Symmetry lets the spins cant when they lie along some of these directions. The projected form leaves out the energy of that canting, which can exceed the whole anisotropy, and reverse its sign. Second variation in the multicollinear form, which includes canting but can also give an ion a false anisotropy, above all one of spin ½, would make the whole energy along [110] less that along [1 −1 1] −0.199 meV per magnetic atom, in place of −0.234.", "The finest k-mesh has 512 points, with a smearing of 0.05 eV. The directions are compared by their free energies at that smearing. The PAW data and the cutoff, of 495 eV, are the defaults of the DFT code.", "The remaining notes are on the crystal's structure and ground state.", "A distortion to a lower symmetry strains the crystal by up to 0.6% and shifts atoms by up to 0.04 Å, which is averaged out in the structure that is given.", "Calculated moments can open a gap as narrow as this crystal's in one that is really a metal, as r²SCAN's do in TaSe₂, though a real gap may also be wider."]}, "run_times": {"this_property": ["r²SCAN single point (13 atoms, 4×4×4 k-mesh, spin-polarised): 71 s on 4 vCPUs (Intel Xeon).", "NumPy and SciPy, dipolar sum over the spin density: 28 s on 4 vCPUs (Intel Xeon).", "r²SCAN single point with force-theorem magnetic anisotropy, continued from the converged state, 2 runs (13 atoms, 4×4×4 k-mesh, 8×8×8 k-mesh for the non-self-consistent bands, spin-polarised): 8.6 to 10 min each on 4 vCPUs (Intel Xeon).", "Together these used 81 vCPU-minutes."]}}